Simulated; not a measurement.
{"formula": "YTaN2", "space_group": "Pnma", "property": "vacancy", "of": {"defect": "N vacancy", "site": ["N", "4c", 0.2407, 0.25, 0.4971], "charge": 0}, "method": {"name": "r²SCAN supercell, relaxed in a fixed cell", "program": "dft", "known_error": "In 25 pure metals the vacancy's energy was 0.3 eV from the measured one on average and up to 1.1 eV off; no alloy or metallic compound was checked, and of magnetic compounds only two oxides, whose O vacancies were 0.3 and 0.9 eV too high."}, "notes": ["It is in a supercell of 96 atoms that repeats every 11.2 Å.", "In the compound the chemical potential of N is at most its element's, and wherever it is lower, the vacancy costs less by as much.", "An element's sites are numbered in the order in which the structure lists them.", "The values leave out spin–orbit coupling."], "caution": "The crystal's structure or ground state is in some doubt; see the notes after the results.", "structure": {"cell": {"a": 5.65, "b": 3.228, "c": 11.004}, "sites": [["Y", "4c", 0.0891, 0.25, 0.1361], ["Ta", "4c", 0.4196, 0.25, 0.8854], ["N", "4c", 0.1625, 0.25, 0.758], ["N", "4c", 0.2407, 0.25, 0.4971]], "relaxed_in": "r²SCAN", "starting_structure": "a calculated one from the Alexandria database"}, "values": {"formation_energy_with_its_atom_put_in_its_element_eV": 3.45, "the_same_with_no_atom_moved_eV": 3.79, "element_as": "N₂ molecules", "change_of_net_moment_muB": 0.0}, "ground_state": {"method": "r²SCAN", "program": "dft", "energy_above_hull_meV_per_atom": 26, "magnetic_order": "none"}, "notes_on_the_results": {"notes": ["Of the sites that DFT relaxed, the cheapest is N2.", "Relaxing moves the nearest atoms: 3 Ta by between 0.07 Å inwards and 0.06 Å outwards; 3 Y by 0.08 Å outwards on average.", "A learned potential (PET-OMat) gave DFT its first guesses, and found no other low minimum by pushing the atoms around this vacancy. Also relaxed: N1, 0.42 eV higher (its largest move is Ta's 0.17 Å). That comparison is only on the relaxation's coarser k-points.", "The remaining notes are on the crystal's structure and ground state.", "The ground state's bands, in r²SCAN, touch or overlap only slightly, and that functional can close a real gap."]}, "run_times": {"this_property": ["The learned potential PET-OMat, relaxations of a supercell with a vacancy (95 atoms, 2 defect positions): 34 s on 16 vCPUs (AMD EPYC).", "r²SCAN relaxation in a fixed cell, 3 runs (16 k-points): from 55 s (96 atoms, 4 steps) to 81 s (95 atoms, 7 steps) on 16 vCPUs (AMD EPYC), summing to 3.5 min.", "r²SCAN single point, 7 runs (95 atoms): from 40 s (16 k-points) to 4.0 min (5×5×5 k-mesh) on 16 vCPUs (AMD EPYC), summing to 11 min.", "r²SCAN single point, 2 runs (16 atoms): 18 s (96 k-points) and 49 s (750 k-points) on 4 vCPUs (Intel Xeon 6975P-C).", "Together these used 4.2 vCPU-hours.", "Its runs, timed or not, include those on the perfect crystal, but not any shared ones behind its element's energy."]}}